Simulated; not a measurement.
{"formula": "CaSbTe2F", "space_group": "P4/nmm", "property": "one free layer's structure and bands, and the energy to peel it off the crystal", "method": {"name": "r²SCAN+rVV10", "program": "dft", "known_error": "In our tests its exfoliation energies lay within the wide scatter of measurements for three crystals and 35% under the one measurement for a fourth, and of gapless layers only graphene has been compared, whose work function it put 0.3 eV too low."}, "notes": ["The layer's values leave out spin–orbit coupling.", "The layer was relaxed with about 14 Å of vacuum between its images, keeping its symmetry, and wasn't tested for distortions or unstable vibrations. Its cell is converged to about 0.3% by its stress, with any steps made between relaxations in fixed cells.", "The space group and the ground state are the bulk crystal's, as are the sizes of the errors in the later notes, though their warnings about the method hold for the layer too."], "caution": "Some of these results are doubtful; see the notes after them.", "values": {"exfoliation_energy_meV_per_Å2": 27.9, "exfoliation_energy_meV_per_atom": 49, "layer_band_gap_eV": 0.0, "layer_work_function_eV": 4.67, "layer_magnetic_order": "none", "layer_thickness_between_outermost_nuclei_Å": 12.1, "layer_strain_when_freed_percent": -0.3, "layer_spacing_in_the_crystal_Å": 15.17, "shortest_contact_between_layers_Å": 3.71}, "structure": {"free_layer": {"layer_group_in_its_standard_setting": "p4/nmm", "cell": {"a": 4.179, "b": 4.179, "gamma": 90.0}, "columns": ["element", "x", "y", "height_Å"], "atoms": [["Ca", 0.5, 0.5, -1.219], ["Ca", 0.0, 0.0, 1.219], ["Sb", 0.0, 0.0, -5.446], ["Sb", 0.5, 0.5, 5.446], ["Te", 0.5, 0.5, -6.048], ["Te", 0.0, 0.0, -2.698], ["Te", 0.5, 0.5, 2.698], ["Te", 0.0, 0.0, 6.048], ["F", 0.0, 0.5, 0.0], ["F", 0.5, 0.0, 0.0]], "relaxed_in": "r²SCAN+rVV10"}, "bulk_crystal": {"origin_choice": 2, "cell": {"a": 4.192, "c": 15.173}, "sites": [["Ca", "2c", 0.25, 0.25, 0.0797], ["Sb", "2c", 0.25, 0.25, 0.6404], ["Te", "2c", 0.25, 0.25, 0.3959], ["Te", "2c", 0.25, 0.25, 0.8222], ["F", "2a", 0.75, 0.25, 0]], "relaxed_in": "r²SCAN+rVV10", "starting_structure": "a guess, made by putting other elements into a structure that a learned potential had relaxed, and scaling its cell"}}, "ground_state": {"method": "r²SCAN+rVV10", "program": "dft", "energy_above_hull_meV_per_atom": 77, "magnetic_order": "none"}, "notes_on_the_results": {"notes": ["The layer's bands touch or nearly do, so in this method any gap is under 0.05 eV.", "The shortest contact between the crystal's layers is Sb–Te, which may be partly a chemical bond, unlike those in the van der Waals crystals of our tests.", "The remaining notes are on the crystal's structure and ground state.", "The ground state's bands, in r²SCAN+rVV10, touch or overlap only slightly, and that functional can close a real gap."]}, "run_times": {"this_property": ["r²SCAN+rVV10 single point, 7 runs (10 atoms, 845 k-points): 12 to 31 s each on 16 vCPUs (AMD EPYC), summing to 2.8 min.", "r²SCAN+rVV10 single point, 2 runs (10 atoms, 169 k-points, cell with vacuum): 25 to 27 s each on 4 vCPUs (AMD EPYC).", "r²SCAN+rVV10 relaxation in a fixed cell, 3 runs (10 atoms, 169 k-points, cell with vacuum, 5 steps): 14 to 19 s each on 16 vCPUs (AMD EPYC), summing to 49 s.", "r²SCAN+rVV10 single point with band energies, 5 runs (10 atoms, 169 k-points, cell with vacuum): from 13 s (bands at 28 k-points) to 21 s (bands at 200 k-points) on 16 vCPUs (AMD EPYC), summing to 81 s.", "Together these used 83 vCPU-minutes."]}}